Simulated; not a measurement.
{"formula": "Mn0.75Ga0.25Pd2", "space_group": "Pnma", "property": "random alloy", "of": {"alloy": "Mn1-xGaxPd2", "x": 0.25}, "method": {"name": "r²SCAN on a special quasirandom cell of 60 atoms, at 0 K and without the entropy of mixing", "program": "The DFT code, and icet 4.0 for the arrangement", "known_error": "We have no test on such alloys, and in our tests on eight alloys of two metals, the mixing energy missed the measured or fitted one by 17 meV per atom on average, and by 48 in Cu–Au."}, "notes": ["In our tests on metals, r²SCAN made strong magnets' moments 14% too large on average, and gave moments to many that have no magnetic order, which can also shift a mixing energy.", "The distances are means over each shared site's 12 nearest atoms."], "structure": {"cell": {"a": 5.452, "b": 4.041, "c": 8.052}, "sites": [[{"Mn": 0.75, "Ga": 0.25}, "4c", 0.1587, 0.25, 0.0964], ["Pd", "4c", 0.0764, 0.25, 0.7682], ["Pd", "4c", 0.1512, 0.25, 0.4264]], "relaxed_in": "r²SCAN", "starting_structure": "one between the relaxed MnPd2 and Pd2Ga, both begun in the structure of MnPd2, which is a calculated one from the Materials Project"}, "values": {"mixing_energy_meV_per_atom": 10.2, "interaction_parameter_eV_per_shared_site": 0.164, "formation_energy_eV_per_atom": -0.492, "net_spin_moment_μB_per_atom": null, "mean_sizes_of_spin_moments_in_atomic_spheres_μB": {"Mn": 4.13}, "density_g_per_cm3": 10.17, "volume_Å3_per_atom": 14.78, "volume_above_vegards_law_percent": 0.0, "mean_nearest_neighbour_distances_Å": {"Mn–Mn": 3.04, "Mn–Ga": 3.12, "Mn–Pd": 2.71, "Ga–Ga": 3.21, "Ga–Pd": 2.68}}, "ground_state": {"method": "r²SCAN", "program": "dft", "energy_above_hull_meV_per_atom": 10}, "notes_on_the_results": {"notes": ["The mixing energy takes the end members on the cell's own k-points, and would be 9.9 meV per atom with them on their usual meshes. In our tests on small cells of metals, the k-points left errors of up to 4 meV per atom in the mixing energy.", "The cell's spins were started in the antiferromagnetic order that was found for MnPd2. No other start was tried, so a lower state may exist, and a real alloy's spins may be disordered. The mixing energy is taken from each end member's own lowest state, which for Pd2Ga has no moments.", "The cell's net moment of 0.08 μB per atom doesn't count as a value, since it depends on how this one arrangement shares the atoms between the two directions of spin.", "The structure is the supercell's average, in MnPd2's symmetry, and the atoms lie up to 0.09 Å from its sites. A learned potential took the relaxation's first steps, and DFT finished it.", "The formation energy is relative to α-Ga, antiferromagnetic δ-Mn (lower in r²SCAN than its usual form) and fcc Pd (ferromagnetic in r²SCAN, unlike the real metal; the moments lower that metal by about 10 meV per Pd atom)."]}, "run_times": {"this_property": ["r²SCAN single point, 15 runs (spin-polarised): from 13 s (12 atoms, 48 k-points) to 2.5 min (12 atoms, 240 k-points, light settings) on 4 vCPUs, summing to 14 min.", "r²SCAN single point (24 atoms, 128 k-points, spin-polarised, light settings): 3 s on one H100 GPU.", "r²SCAN single point (12 atoms, 500 k-points, spin-polarised): 26 s on 16 vCPUs (AMD EPYC).", "r²SCAN relaxation, 2 runs (12 atoms, 210 k-points, spin-polarised): 2.0 min (6 steps) and 4.0 min (5 steps) on 4 vCPUs.", "r²SCAN relaxation (12 atoms, 500 k-points, spin-polarised, 5 steps): 4 s on one H100 GPU.", "r²SCAN single point with band energies (12 atoms, 500 k-points, bands at 240 k-points, spin-polarised): 5 s on one H100 GPU.", "The learned potential PET-MAD, first guess at the structure, which DFT may not use (12 atoms): 15 s on 4 vCPUs (AMD EPYC).", "r²SCAN single point, 6 runs (12 atoms): from 19 s (48 k-points, spin-polarised) to 52 s (240 k-points, spin-polarised, light settings) on 4 vCPUs (Intel Xeon), summing to 3.2 min.", "r²SCAN single point, 3 runs: from 32 s (12 atoms, 600 k-points) to 8.1 min (60 atoms, 120 k-points, spin-polarised) on 16 vCPUs (AMD EPYC), summing to 9.7 min.", "r²SCAN relaxation, 3 runs (5 steps): from 11 s (12 atoms, 210 k-points) to 5.5 min (60 atoms, 48 k-points, spin-polarised) on 16 vCPUs, summing to 6.0 min.", "r²SCAN relaxation (12 atoms, 108 k-points, 6 steps): 32 s on 4 vCPUs (Intel Xeon).", "r²SCAN single point with band energies (12 atoms, 240 k-points, bands at 240 k-points): 11 s on 16 vCPUs (AMD EPYC).", "The learned potential PET-OMat, relaxations of the shaken end members, with the choice of their supercell (60 atoms): 33 s on 4 vCPUs (AMD EPYC).", "icet and the learned potential PET-OMat, search for a special quasirandom structure, and its relaxation to start DFT from (60 atoms): 54 s on 4 vCPUs (AMD EPYC).", "Together these used 6.1 vCPU-hours and 13 s of an H100.", "Its runs, timed or not, include those on its pure end members."]}}